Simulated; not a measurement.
{"formula": "TaNbCS2", "space_group": "P3m1", "property": "electric field gradients and quadrupole couplings", "method": {"name": "r²SCAN+rVV10", "program": "dft", "known_error": "In our tests on 74 crystals, 83 quadrupole couplings of various elements lay typically 10% from the measured ones, and within 25% four times in five, though small ones can be far off."}, "notes": ["The gradients are for atoms at rest. Vzz is the tensor's principal value of largest size. A coupling is the size of eQVzz/h, for the isotope's tabulated quadrupole moment Q (Stone, IAEA, INDC(NDS)-0833, 2021). A site's number counts its element's sites in the structure's order.", "Spin–orbit coupling is left out, which can move the gradients at and beside Ta. In our tests it moved some heavy elements' by next to nothing, and Bi's in Bi₂Se₃ by over half."], "caution": "Some of these results are doubtful; see the notes after them.", "structure": {"cell": {"a": 3.277, "c": 8.632}, "sites": [["Ta", "1a", 0, 0, 0], ["Nb", "1b", "1/3", "2/3", 0.2749], ["C", "1c", "2/3", "1/3", 0.1343], ["S", "1a", 0, 0, 0.4622], ["S", "1b", "1/3", "2/3", 0.8136]], "relaxed_in": "r²SCAN+rVV10", "starting_structure": "a calculated one from the Open Quantum Materials Database"}, "values": {"sites": {"Ta": {"Vzz_1e21_V_per_m2": -7.27, "asymmetry": 0.0, "isotope": "181Ta", "quadrupole_coupling_size_MHz": 557, "highest_NQR_line_MHz": 119}, "Nb": {"Vzz_1e21_V_per_m2": -3.18, "asymmetry": 0.0, "Vzz_axis": "along c", "isotope": "93Nb", "quadrupole_coupling_size_MHz": 24.6, "highest_NQR_line_MHz": 4.1}, "C": {"Vzz_1e21_V_per_m2": 0.16, "asymmetry": 0.0}, "S1": {"Vzz_1e21_V_per_m2": -2.65, "asymmetry": 0.0, "isotope": "33S", "quadrupole_coupling_size_MHz": 4.45, "highest_NQR_line_MHz": 2.23}, "S2": {"Vzz_1e21_V_per_m2": -1.67, "asymmetry": 0.0, "isotope": "33S", "quadrupole_coupling_size_MHz": 2.81, "highest_NQR_line_MHz": 1.41}}}, "ground_state": {"method": "r²SCAN+rVV10", "program": "dft", "energy_above_hull_meV_per_atom": 31, "magnetic_order": "none"}, "notes_on_the_results": {"notes": ["By Löwdin's projections, Nb's d orbitals hold 3.99 electrons, and dxy + dx²−y² − (dxz + dyz)/2 − dz² is −0.03, with z along the axis of Vzz. These counts move charge from anions to cations, so they compare only between sites with like neighbours, and to about 0.03 electron. A positive imbalance makes Vzz more positive, but uneven p orbitals, which aren't counted, often outweigh it.", "At Ta, C, S1 and S2, a coarser mesh of k-points may change the gradient by up to a quarter, or by 0.04 × 10²¹ V/m² where it is small."]}, "run_times": {"this_property": ["r²SCAN+rVV10 single point with electric field gradients, 2 runs (5 atoms): 9 s (2,888 k-points) and 14 s (6,250 k-points) on 16 vCPUs (AMD EPYC).", "r²SCAN+rVV10 single point (5 atoms, 1,125 k-points): 14 s on 4 vCPUs (AMD EPYC).", "Together these used 7.1 vCPU-minutes."]}}